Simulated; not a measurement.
{"formula": "La2O3", "space_group": "P-3m1", "property": "a dopant's or impurity's charge states, levels and formation energy", "of": {"defect": "Cd on La's site"}, "series": ["Guests on La's site in La2O3 (P-3m1)", "Cd on La's site in different crystals"], "results": {"r²SCAN": {"method": {"name": "r²SCAN supercell at one k-point, searched from several starting structures in PBEsol, corrected for its size, and set against HSE06's band edges, with the energies of the states that are stable or nearly so from a larger supercell of 120 atoms", "program": "VASP 6.6.1 for the supercells and the alignment of the band edges, and our DFT code for the host's permittivities, gap in HSE06 and competing phases, with our own scripts for the search, the relaxations and the size correction", "known_error": "As it's run here, 23 levels of single acceptors were 0.20 eV from measured ones on average, or 48% of their mean depth, and mostly too deep. It gave no value for 1 more, which may be the harder ones. The tests of the method as it's run here weren't blind: the calculation, and our rules for which values count, were refined after results on those cases had been seen, though nothing was fitted to them. With earlier builds and no larger supercell, a blind test missed our pass mark on 15 acceptors, whose depths were 0.20 eV from measured ones on average (75% of the mean depth), and mostly too large. Formation energies were checked only for 8 interstitial 3d metals in Si, and were 0.43 eV (16%) from measured ones on average, and mostly too low.", "formation_energies": "They are VASP's, all lowered by 0.14 eV, which is our DFT code's difference from it on single points at a charge of −1, each with its own elements. That is because VASP's PAW files here are lighter."}, "values": {"host_band_gap_in_HSE06_eV": 5.28, "stable_charges": [3, 1, -1, -3], "further_charges_may_be_stable": true, "transition_levels": [{"charges": "+3/+1", "above_valence_band_eV": 0.55, "below_conduction_band_eV": 4.74}, {"charges": "+1/-1", "above_valence_band_eV": 1.14, "below_conduction_band_eV": 4.14}, {"charges": "-1/-3", "above_valence_band_eV": 4.29, "below_conduction_band_eV": 1.0}], "formation_energy_with_fermi_level_at_valence_band_top_eV": {"+3": -0.59, "+2": 0.32, "+1": 0.51, "-1": 2.79, "-2": 7.14, "-3": 11.36}, "formation_energy_with_fermi_level_in_mid_gap_eV": 0.14, "growth_for_these_energies": {"favours_the_defect": "most", "chemical_potentials_from_elements_at_0_K_eV": {"Cd": -1.42, "La": -7.53}, "in_equilibrium_with": ["O₂ gas at 1000 K and 1 bar", "solid CdO from the Materials Project"]}, "unpaired_electrons": {"+3": 2, "+1": 0, "-1": 0, "-3": 0}}, "bader_charges": {"method": "Bader's partition of r²SCAN's density in our DFT code, on VASP's structures and spins, in units of e. They are usually much smaller than formal charges.", "by_the_cell's_charge": {"+3": {"guest": 1.31, "atom_that_it_replaces": 2.09, "nearest_neighbours": [{"element": "O", "count": 5, "mean_charge": -1.11, "in_the_perfect_crystal": -1.38}]}, "+1": {"guest": 1.24, "atom_that_it_replaces": 2.09, "nearest_neighbours": [{"element": "O", "count": 4, "mean_charge": -1.18, "in_the_perfect_crystal": -1.37}]}, "−1": {"guest": 1.23, "atom_that_it_replaces": 2.09, "nearest_neighbours": [{"element": "O", "count": 4, "mean_charge": -1.35, "in_the_perfect_crystal": -1.37}]}, "−3": {"guest": 0.16, "atom_that_it_replaces": 2.09, "nearest_neighbours": [{"element": "O", "count": 6, "mean_charge": -1.39, "in_the_perfect_crystal": -1.4}]}}}, "second_code": {"method": "Our DFT code repeated the stable states in r²SCAN as single points on VASP's structures and spins, with its own PAW files and its own energies of the elements. It then searched each for a lower electronic state, with the spin free and the atoms held. The structures, the band edges, any change in a larger supercell and any hydrogen-like estimate are taken from the first calculation, so those aren't checked.", "levels_above_valence_band": {"(+3/+1)": {"VASP_eV": 0.55, "dft_eV": 0.58, "difference_as_percent_of_the_gap": 0.6}, "(+1/−1)": {"VASP_eV": 1.14, "dft_eV": 1.15, "difference_as_percent_of_the_gap": 0.3}, "(−1/−3)": {"VASP_eV": 4.29, "dft_eV": 4.31, "difference_as_percent_of_the_gap": 0.5}}, "formation_energy_from_the_elements_in_mid_gap": {"VASP_eV": 6.4, "dft_eV": 6.26, "difference_as_percent": -2.2}, "search_by_charge": {"+3": "It found no state more than 0.05 eV lower.", "+1": "It found no state more than 0.05 eV lower.", "−1": "It found no state more than 0.05 eV lower.", "−3": "It found no state more than 0.05 eV lower."}}, "g0w0": {"method": "Our DFT code ran G₀W₀ from r²SCAN, without spin–orbit coupling, on the host's own cell, with a k-mesh of 5×5×4, and on the defect's closed shells, with the supercell's 60 sites and one k-point. A closed shell's quasiparticle gives the level with the atoms held, and our own code corrects that for the cell's size, taking its charge as a point. VASP's energy of the relaxation that follows is added where an electron leaves, and subtracted where one arrives. A level that takes several electrons at once is the mean of its steps. These levels weren't converged in the cell's size or checked against measurements, and a d or f level can depend strongly on the functional from which G₀W₀ starts.", "host's_gap_eV": 5.56, "levels": {"(+1/−1)": {"no_value_in_G₀W₀": "Some of the charge went to a band."}, "(−1/−3)": {"r²SCAN's_level_as_percent_of_HSE06's_gap": 81, "G₀W₀'s_level_above_its_valence_band_eV": 4.41, "as_percent_of_its_gap": 79, "steps": [{"from_charge": -1, "to_charge": -2, "G₀W₀'s_level_with_the_atoms_held_eV": 5.5, "r²SCAN's_relaxation_energy_eV": 0.92, "change_in_a_larger_supercell_eV": 0.01}, {"from_charge": -3, "to_charge": -2, "G₀W₀'s_level_with_the_atoms_held_eV": 3.22, "r²SCAN's_relaxation_energy_eV": 1.02, "change_in_a_larger_supercell_eV": -0.01}]}}}}, "HSE06": {"method": {"name": "HSE06 supercell at one k-point, with the atoms relaxed from where r²SCAN left them after a search in PBEsol, and also from where the other hybrid did, and corrected for its size, with r²SCAN's changes of energy in a larger supercell of 120 atoms", "program": "Our DFT code, after the semilocal runs in VASP 6.6.1, with our own scripts for the search, the relaxations and the size correction", "known_error": "As it's run here, 22 levels of single acceptors were 0.12 eV from measured ones on average, or 29% of their mean depth. It gave no value for 2 more, which may be the harder ones. The tests of the method as it's run here weren't blind: the calculation, and our rules for which values count, were refined after results on those cases had been seen, though nothing was fitted to them."}, "values": {"host_band_gap_eV": 5.23, "stable_charges": [1, -1, -3], "further_charges_may_be_stable": true, "transition_levels": [{"charges": "+1/-1", "above_valence_band_eV": 1.27, "below_conduction_band_eV": 3.97}, {"charges": "-1/-3", "above_valence_band_eV": 4.26, "below_conduction_band_eV": 0.97}]}}, "DD-RSH-CAM": {"method": {"name": "DD-RSH-CAM supercell at one k-point, with the atoms relaxed from where r²SCAN left them after a search in PBEsol, and also from where the other hybrid did, and corrected for its size, with r²SCAN's changes of energy in a larger supercell of 120 atoms", "program": "Our DFT code, after the semilocal runs in VASP 6.6.1, with our own scripts for the search, the relaxations and the size correction", "known_error": "As it's run here, 20 levels of single acceptors were 0.53 eV from measured ones on average, or 122% of their mean depth, and mostly too deep. We count that as a miss. It gave no value for 4 more, which may be the harder ones. The tests of the method as it's run here weren't blind: the calculation, and our rules for which values count, were refined after results on those cases had been seen, though nothing was fitted to them."}, "values": {"host_band_gap_eV": 6.23, "stable_charges": [3, 1, -1, -3], "further_charges_may_be_stable": true, "transition_levels": [{"charges": "+3/+1", "above_valence_band_eV": 1.33, "below_conduction_band_eV": 4.9}, {"charges": "+1/-1", "above_valence_band_eV": 2.05, "below_conduction_band_eV": 4.19}, {"charges": "-1/-3", "above_valence_band_eV": 4.97, "below_conduction_band_eV": 1.26}]}}}, "formation_energy_from_the_elements_in_mid_gap": {"about": "The guest comes from its element at 0 K, and any atom that it replaces returns to its own, so no compound limits their chemical potentials. The Fermi level is in the middle of HSE06's gap, and each method has its own lowest charge there. The elements have r²SCAN's structures and magnetic orders in each method, but for weak moments and moves worth under 0.05 eV, and any change that r²SCAN found in a larger supercell is added in each. Unless it's noted otherwise, the r²SCAN and rev-vdW-DF2 values are VASP's, shifted by our DFT code's difference from it on single points in r²SCAN. The HSE06 value comes from the same code and supercells as its levels, with no dispersion forces. The rev-vdW-DF2 value comes from single points in VASP on r²SCAN's structures and spins, at each charge within 0.5 eV of the lowest in r²SCAN. HSE06's and rev-vdW-DF2's formation energies haven't been checked against measurements. HSE06's value rests on elemental La, and a hybrid is poorly suited to a metal with partly filled d bands.", "r²SCAN": {"program": "VASP, shifted towards our DFT code", "charge": -1, "energy_eV": 6.26}, "HSE06": {"program": "our DFT code", "charge": -1, "energy_eV": 6.35, "by_charge_with_fermi_level_at_valence_band_top_eV": {"+1": 6.43, "−1": 8.97, "−3": 17.49}}, "rev-vdW-DF2": {"program": "VASP, shifted towards our DFT code", "charge": -1, "energy_eV": 6.02}, "agreement": {"on_the_sign": "they agree", "spread_eV": 0.33, "spread_as_percent_of_the_mean_size": 5}}, "explaining_quantities": {"about": "These are for the first supercell, and the charges that came out stable, except those whose energy is only an estimate. Each functional relaxes from the last one's structure, and stops once it's predicted to gain under 8 meV more (16 in r²SCAN, after its first step), so distances may be a few hundredths of an Å off its own minimum, or still the last one's. One k-point can split bonds that should be equal, by as much as 6% for a soft centre in a narrow gap, and so a splitting of that size doesn't show a real distortion. A guest's move off its site may be false too. Orbitals are Kohn–Sham ones at the supercell's one k-point, which misses the band edges, and count from that functional's own valence-band top with no correction for the cell's charge, so they aren't transition levels. The nearest atoms needn't all be bonded.", "host_band_edges_on_r²SCAN's_structure_with_the_mean_potentials_aligned": {"r²SCAN": {"valence_band_top_eV": 0.0, "conduction_band_bottom_eV": 4.24}, "HSE06": {"valence_band_top_eV": -0.69, "conduction_band_bottom_eV": 4.59}}, "host_static_permittivity_in_r²SCAN_principal_values": [26.0, 26.0, 26.7], "r²SCAN": {"moments_and_shares": "within VASP's atomic spheres", "nearest_atoms_of_the_replaced_atom_Å": {"O": [2.36, 2.36, 2.36, 2.45, 2.73, 2.73, 2.73]}, "by_charge": {"+3": {"nearest_atoms_Å": {"O": [2.11, 2.13, 2.23, 2.3, 2.35, 3.13], "La": [3.44]}, "guest_off_its_site_Å": 0.65, "largest_move_of_a_host_atom_Å": 1.87, "the_cell's_moment_μB": 2, "moment_on_the_guest_μB": 0.06, "highest_filled_orbital": {"eV": -0.09, "percent_on_the_guest": 0}, "lowest_empty_orbital": {"eV": 0.12, "percent_on_the_guest": 0}}, "+1": {"nearest_atoms_Å": {"O": [2.15, 2.19, 2.23, 2.36, 2.62, 3.1, 3.35]}, "guest_off_its_site_Å": 0.47, "largest_move_of_a_host_atom_Å": 1.88, "the_cell's_moment_μB": 0, "highest_filled_orbital": {"eV": -0.01, "percent_on_the_guest": 3}, "lowest_empty_orbital": {"eV": 3.68, "percent_on_the_guest": 7}}, "-1": {"nearest_atoms_Å": {"O": [2.2, 2.2, 2.2, 2.47, 3.15, 3.16, 3.15]}, "guest_off_its_site_Å": 0.31, "largest_move_of_a_host_atom_Å": 0.33, "the_cell's_moment_μB": 0, "highest_filled_orbital": {"eV": -0.03, "percent_on_the_guest": 0}, "lowest_empty_orbital": {"eV": 4.05, "percent_on_the_guest": 30}}, "-3": {"nearest_atoms_Å": {"O": [2.62, 2.62, 2.62, 2.98, 2.98, 2.98, 3.41]}, "guest_off_its_site_Å": 0.29, "largest_move_of_a_host_atom_Å": 0.76, "the_cell's_moment_μB": 0, "highest_filled_orbital": {"eV": 2.74, "percent_on_the_guest": 43}, "lowest_empty_orbital": {"eV": 4.29, "percent_on_the_guest": 0}}}}, "HSE06": {"moments_and_shares": "Hirshfeld's and Voronoi's, in our DFT code", "nearest_atoms_of_the_replaced_atom_Å": {"O": [2.36, 2.36, 2.36, 2.44, 2.73, 2.73, 2.73]}, "by_charge": {"+3": {"is_settled": false, "nearest_atoms_Å": {"O": [2.11, 2.11, 2.22, 2.31, 2.33, 3.17, 3.35]}, "guest_off_its_site_Å": 0.59, "largest_move_of_a_host_atom_Å": 1.9, "the_cell's_moment_μB": 2, "moment_on_the_guest_μB": 0.07, "highest_filled_orbital": {"eV": -0.06, "percent_on_the_guest": 1}, "lowest_empty_orbital": {"eV": 1.09, "percent_on_the_guest": 10}}, "+1": {"nearest_atoms_Å": {"O": [2.15, 2.18, 2.24, 2.36, 2.65, 3.09, 3.4]}, "guest_off_its_site_Å": 0.47, "largest_move_of_a_host_atom_Å": 1.9, "the_cell's_moment_μB": 0, "highest_filled_orbital": {"eV": -0.03, "percent_on_the_guest": 2}, "lowest_empty_orbital": {"eV": 4.95, "percent_on_the_guest": 11}}, "-1": {"nearest_atoms_Å": {"O": [2.19, 2.19, 2.19, 2.45, 3.17, 3.18, 3.18]}, "guest_off_its_site_Å": 0.33, "largest_move_of_a_host_atom_Å": 0.34, "the_cell's_moment_μB": 0, "highest_filled_orbital": {"eV": -0.02, "percent_on_the_guest": 0}, "lowest_empty_orbital": {"eV": 5.11, "percent_on_the_guest": 27}}, "-3": {"nearest_atoms_Å": {"O": [2.65, 2.65, 2.66, 2.99, 2.99, 2.99, 3.37]}, "guest_off_its_site_Å": 0.34, "largest_move_of_a_host_atom_Å": 0.76, "the_cell's_moment_μB": 0, "highest_filled_orbital": {"eV": 3.04, "percent_on_the_guest": 45}, "lowest_empty_orbital": {"eV": 5.33, "percent_on_the_guest": 0}}}}, "DD-RSH-CAM": {"moments_and_shares": "Hirshfeld's and Voronoi's, in our DFT code", "nearest_atoms_of_the_replaced_atom_Å": {"O": [2.36, 2.36, 2.36, 2.44, 2.73, 2.73, 2.73]}, "by_charge": {"+3": {"nearest_atoms_Å": {"O": [2.12, 2.14, 2.2, 2.23, 2.81, 3.11, 3.23]}, "guest_off_its_site_Å": 0.38, "largest_move_of_a_host_atom_Å": 1.92, "the_cell's_moment_μB": 2, "moment_on_the_guest_μB": 0.01, "highest_filled_orbital": {"eV": -0.09, "percent_on_the_guest": 1}, "lowest_empty_orbital": {"eV": 3.11, "percent_on_the_guest": 4}}, "+1": {"nearest_atoms_Å": {"O": [2.15, 2.17, 2.24, 2.35, 2.66, 3.09, 3.41]}, "guest_off_its_site_Å": 0.47, "largest_move_of_a_host_atom_Å": 1.93, "the_cell's_moment_μB": 0, "highest_filled_orbital": {"eV": -0.03, "percent_on_the_guest": 1}, "lowest_empty_orbital": {"eV": 6.07, "percent_on_the_guest": 12}}, "-1": {"nearest_atoms_Å": {"O": [2.19, 2.19, 2.19, 2.44, 3.18, 3.18, 3.18]}, "guest_off_its_site_Å": 0.34, "largest_move_of_a_host_atom_Å": 0.34, "the_cell's_moment_μB": 0, "highest_filled_orbital": {"eV": -0.03, "percent_on_the_guest": 0}, "lowest_empty_orbital": {"eV": 6.15, "percent_on_the_guest": 27}}, "-3": {"nearest_atoms_Å": {"O": [2.66, 2.66, 2.66, 3.01, 3.01, 3.01, 3.4]}, "guest_off_its_site_Å": 0.31, "largest_move_of_a_host_atom_Å": 0.77, "the_cell's_moment_μB": 0, "highest_filled_orbital": {"eV": 3.4, "percent_on_the_guest": 47}, "lowest_empty_orbital": {"eV": 6.36, "percent_on_the_guest": 0}}}}}, "structure": {"host": {"relaxed_in": "r²SCAN", "relaxed_by": "our DFT code", "cell": {"a": 3.935, "c": 6.127}, "sites": [["La", "2d", "1/3", "2/3", 0.2462], ["O", "1a", 0, 0, 0], ["O", "2d", "1/3", "2/3", 0.6461]], "starting_structure": "a calculated one from the Materials Project"}, "defect_in_r²SCAN": {"supercell_vectors_Å": [[7.871, 0.0, -6.127], [-3.935, 6.816, -6.127], [3.935, 6.816, 6.127]], "the_16_nearest_atoms_from_the_guest_by_charge_Å": {"+3": [["O", -0.58, 2.0, 0.35], ["O", 1.48, -1.46, 0.47], ["O", -0.66, -0.33, 2.11], ["O", -1.34, -1.63, -0.92], ["O", 1.47, 0.81, -1.65], ["O", -0.55, -2.55, -1.73], ["La", 3.43, -0.26, -0.11], ["O", -2.78, 0.94, -1.79], ["La", 1.45, 3.2, -0.18], ["La", -0.58, 1.96, 2.88], ["La", 1.39, -1.46, 2.94], ["La", -0.59, 1.99, -3.12], ["La", 1.46, -1.31, -3.23], ["O", -0.58, -0.27, -3.82], ["O", 3.38, 2.01, 0.51], ["La", 1.43, -3.73, -0.15]], "+1": [["O", -0.38, 2.07, 0.42], ["O", 1.63, -1.36, 0.53], ["O", -1.2, -1.65, -0.9], ["O", -0.48, -0.26, 2.3], ["O", 1.76, 0.88, -1.73], ["O", -0.34, -2.55, -1.73], ["O", -2.68, 1.05, -1.7], ["La", 3.54, -0.18, -0.07], ["La", -0.41, 2.0, 2.91], ["La", 1.54, -1.37, 2.97], ["La", 1.59, 3.26, -0.12], ["La", -0.41, 2.07, -3.08], ["La", 1.64, -1.23, -3.19], ["O", -0.41, -0.18, -3.78], ["La", 1.59, -3.62, -0.1], ["La", -2.39, 3.17, -0.15]], "-1": [["O", -0.01, 2.17, 0.32], ["O", 1.89, -1.08, 0.32], ["O", -1.88, -1.1, 0.32], ["O", 0.0, 0.0, 2.47], ["O", 2.13, 1.23, -1.97], ["O", 0.0, -2.46, -1.97], ["O", -2.13, 1.23, -1.97], ["La", 2.0, -1.14, 2.81], ["La", -0.01, 2.3, 2.81], ["La", -1.99, -1.16, 2.81], ["La", -1.98, 3.36, -0.32], ["La", 3.9, 0.04, -0.32], ["La", 1.92, 3.39, -0.3], ["La", 1.97, -3.37, -0.3], ["La", -1.92, -3.4, -0.32], ["La", -3.91, -0.02, -0.31]], "-3": [["O", -2.07, -1.2, 1.06], ["O", -0.01, 2.4, 1.07], ["O", 2.08, -1.19, 1.06], ["O", 2.25, 1.51, -1.24], ["O", -2.43, 1.2, -1.24], ["O", 0.18, -2.71, -1.24], ["O", 0.0, 0.0, -3.41], ["La", -1.98, -1.06, -2.64], ["La", 0.07, 2.24, -2.64], ["La", 1.9, -1.18, -2.64], ["O", 0.0, 0.0, 3.5], ["La", -2.02, 3.32, 0.29], ["La", -1.87, -3.42, 0.29], ["La", 3.9, 0.09, 0.29], ["La", -3.93, -0.03, 0.36], ["La", 1.95, 3.42, 0.36]]}}}, "notes": {"on all the methods": ["Charges from +3 to −3 were calculated, in a supercell of 60 atoms whose images lie 10.0 Å apart. There, at one mean-value k-point, away from Γ, VASP relaxed 132 defect structures with PBEsol, and then, with r²SCAN, the best at each charge that the defect held. A relaxation stops, often at its first step in the second functional, once it is predicted to gain under 4 meV more in the first or 8 meV in the second (16 after its first step), and that gain is counted. One that runs out of steps may have up to 50 meV left. The size correction (after Kumagai and Oba) uses a static permittivity of 26 to 27 by axis. Of the structures in PBEsol, 84 began from random distortions, at charges of +3, +2, +1, 0, −1, −2 and −3, and 48 of these came to no usable end. Where PBEsol left other forms near the best there, the lowest few were relaxed in r²SCAN too. Last, 13 in PBEsol began from the best structure of a nearby charge. That stage, with its finds carried to nearby charges, lowered the first supercell's own state by 0.16 eV at +2. Since the first supercell's size can decide between close structures, one more of them, at a charge of +2, was relaxed in r²SCAN in a larger one too. No clearly lower state came of that. Afterwards the best structure was relaxed again in r²SCAN with another net moment: 2 μB at +3. Such starting structures were picked by the spins that a hybrid or a second code had found in a first pass, by close d orbitals, or by the next charge's new spin. That gave a lower state, in the first supercell by 1.45 eV at +3 (from 0 to 2 μB).", "This Cd has no valence electron left to give once the defect's charge is −1, so at +1 the further holes are on the host's atoms.", "Only the nearest neighbours are listed, so longer bonds may be left out.", "Every value leaves out spin–orbit coupling, which in r²SCAN hardly changes the host's gap.", "The host was relaxed with its symmetry kept. On a coarser k-mesh that both codes took, VASP's gap with the supercell's PAW files differs from our DFT code's in HSE06 by +0.012 eV (+0.2%), and in DD-RSH-CAM by +0.013 eV (+0.2%).", "DD-RSH-CAM's share of exact exchange comes from the electronic permittivity in r²SCAN, and wasn't made self-consistent. Fitted to the screening in the random-phase approximation on r²SCAN's bands, its inverse range is 1.44 Å⁻¹.", "The search can still miss a lower structure. In 91 settled defects of a random sample, twelve further random starting structures at each charge that they held lowered the least energy at some Fermi level by over 0.1 eV in 11, in r²SCAN's first supercell. The median of those falls was 0.4 eV (17% of the gap), and the largest 1.9 eV. Counting unstable charges too, 27 of 424 states fell by over 0.1 eV. This record's values include no such further random structures.", "At a charge of +2, the stage with random starts replaced the search's earlier state, for a gain of under 0.5 eV. That earlier state may not have gone on to any larger supercell or hybrid, where it could be the lower. ", "To scale any error here, 0.1 eV is 1.9% of this crystal's gap in HSE06. The tests and other runs of ours that the methods' notes cite mostly used earlier builds of the programs."], "on r²SCAN": ["Aligned by the mean electrostatic potential, HSE06's valence-band top lies 0.69 eV below r²SCAN's, and its conduction-band bottom 0.35 eV above r²SCAN's, whose gap is 4.24 eV with the supercell's settings. Unless it is said below, a deep level stays put while those edges move, so its depth changes by that edge's shift.", "With r²SCAN, VASP also relaxed the states that are stable or nearly so in a larger supercell, of 120 atoms whose images lie 13.6 Å apart, and corrected them likewise. That changed their energies by −0.03 eV at +3, −0.13 eV at +2, +0.03 eV at +1, +0.05 eV at 0, +0.02 eV at 0 with the hole trapped, +0.03 eV at −1, +0.05 eV at −2 and +0.03 eV at −3. The results include those changes, while the structures and the relaxation that follows a capture are the first cell's. Any other charge takes the change of the nearest one that was repeated without a trapped carrier. Counting from the valence-band top, the first cell alone gave (+3/+1) at 0.51 eV; (+1/−1) at 1.14 eV; (−1/−3) at 4.29 eV.", "The level (+3/+1) takes more than one electron at once (negative U), and there the charge +2 lies 0.36 eV higher. The level (+1/−1) takes more than one electron at once (negative U), and there the charge 0 lies 0.31 eV higher with its hole self-trapped (and its self-interaction taken out). The level (−1/−3) takes more than one electron at once, but there the charge −2 lies 0.07 eV higher, so near that a negative U isn't shown.", "At a charge of −1, it has 4 O at 2.20 to 2.47 Å, where La had 7 O at 2.37 to 2.73 Å (of which 3 O are now 3.15 Å away), and lies 0.3 Å off the site. At a charge of +1, it has 5 O at 2.15 to 2.62 Å, where La had 7 O at 2.37 to 2.73 Å (of which 2 O are now 3.10 to 3.35 Å away), and lies 0.5 Å off the site, and one O atom has moved 1.9 Å off its site, and two O have formed a bond of 1.50 Å. At a charge of −3, it has 6 O at 2.62 to 2.98 Å, where La had 7 O at 2.37 to 2.73 Å (of which 1 O is now 3.50 Å away), and lies 0.3 Å off the site, and one O atom has moved 0.8 Å away from the defect's site. At a charge of +3, with two unpaired electrons and 59% of the atoms' spin on five O, it has 5 O at 2.11 to 2.35 Å, where La had 7 O at 2.37 to 2.73 Å (of which 2 O are now 3.13 to 3.44 Å away), and lies 0.7 Å off the site, and one O atom has moved 1.9 Å off its site, and two O have formed a bond of 1.45 Å.", "The following capture's numbers are only for information, and aren't settled, since one of its two states is never stable. At a charge of 0 the defect can capture an electron from the conduction-band bottom, which frees 4.46 eV. The atoms then move, by 3.3 amu^½ Å in mass-weighted distance, and give 0.91 eV to phonons, so the emission peaks at 3.55 eV. Of that relaxation, 0.36 eV is the correction for the cell's size, mostly for the ions' polarisation beyond it. The motion and its forces are only those within the cell. By the forces that set off that motion, the phonons' mean energy is 41 meV, and so the Huang–Rhys factor is 22. That makes the band 0.45 eV wide at half its height in the cold, and 0.56 eV at 300 K. The two states' parabolas cross 3.4 eV up, which is the classical barrier to capture without light. Any error in HSE06's gap passes into these energies. This capture is at the level (0/−1), 0.83 eV above the valence-band top and 4.46 eV below the conduction-band bottom. That isn't among the levels above, since the state at a charge of 0 misses being stable by 0.31 eV where it comes nearest. In that state the hole traps itself. 74% of its orbital is on one O. The O's 5 bonds to La, of 2.46 to 2.74 Å, lengthen by between 0.02 and 0.16 Å.", "Much of the conduction-band bottom lies on La, whose 4f levels r²SCAN misplaces, so the defect's levels are less sure than usual. The search stops at a charge of +3, though the defect may have more electrons to lose. So a level may be missing, and the formation energy too high where the Fermi level is low.", "With the Fermi level at the valence-band top, the formation energy is 1.96 eV at a charge of 0. By these runs that charge is never stable.", "O₂ is taken as no richer than at 1000 K and 1 bar, and all else is at 0 K. With the Fermi level less than 0.20 eV above the valence-band top, or less than 2.50 eV below the conduction-band bottom, its energy is below zero, so it would form until it had pushed the Fermi level back.", "The level (+3/+1) lies inside r²SCAN's own valence band, and would leave the gap if it moved with that edge to HSE06's. By this method, the last hole at a charge of +3 is bound hardly more deeply, if at all, than one that traps itself in the perfect crystal, which gains 0.55 eV with its self-interaction avoided. So it may belong or pass to the host, and that charge may not be stable. HSE06 often makes so wide a gap too narrow, by a few tenths of an eV or, in the widest, by over 2 eV, so levels may lie further from one edge or both than is given, and one just inside the true gap may be missed. The edges' error also passes into the formation energies of charged states, and of those with a shallow or localised carrier.", "The chemical potentials rest on energies at 0 K in r²SCAN, by our DFT code, of the elements, the host and any competing phases, each relaxed within its symmetry and searched for lower magnetic states in small cells. Those phases were picked from lists of known and predicted crystals by earlier calculations and learned potentials' estimates, so one may have been missed. Unmeasured cells that seem to be only the host with a little of the guest weren't counted.", "Between the charges +3 and +1 this Cd's Bader charge changes by only 0.07 e, so the carriers that make that difference probably lie mostly on the host's atoms.", "Between the charges +1 and −1 this Cd's Bader charge changes by only 0.01 e, so the carriers that make that difference probably lie mostly on the host's atoms."], "on HSE06": ["Our DFT code then relaxed the perfect cell and ten of the defect's structures in HSE06, on the same lattice. The perfect cell's atoms moved by up to 0.01 Å, which gained 0.01 eV, and the defect's structures were given the same moves beforehand. The valence-band top and the gap of 5.23 eV are HSE06's by our DFT code for the crystal's own cell, whose atoms were relaxed likewise, but on a k-mesh and with its symmetry kept. That narrowed the gap by 0.05 eV.", "At a charge of +3 the last holes include some on the host's atoms, up to 3.4 Å from the guest. Their level of 0.37 eV is hardly deeper, if at all, than that of a hole in the perfect crystal, which we estimate at 0.43 eV. So that charge isn't counted. Whether a charge more positive than +1 is stable isn't known.", "At each structure's end our DFT code searched for a lower electronic state, with the net spin free. The atoms were held in that search, so it can miss a state that is lower only once they have moved. For the states that count it found none more than 0.03 eV lower.", "At a charge of +3 the defect was also relaxed from the structure and spin that it has in DD-RSH-CAM, which gave no clearly lower state that it holds tightly.", "With r²SCAN, VASP also relaxed the states that are stable or nearly so in a larger supercell, of 120 atoms whose images lie 13.6 Å apart, and corrected them likewise. That changed their energies by −0.03 eV at +3, −0.13 eV at +2, +0.03 eV at +1, +0.02 eV at 0, +0.03 eV at −1, +0.05 eV at −2 and +0.03 eV at −3. HSE06 wasn't run in that cell, and its energies at those charges are given the same changes. Any other charge takes the change of the nearest one that was repeated without a trapped carrier. Where its own hole is spread and not trapped, that state takes the change of the one without it.", "As the Fermi level rises through the gap, the defect's charge seems to go from +3 to +1, then −1, then −3. (+3/+1) isn't settled, and came out 0.37 eV above the valence-band top and 4.87 eV below the conduction-band bottom. It takes more than one electron at once (negative U), and there the charge +2 lies 0.26 eV higher. (+1/−1) lies 1.27 eV above the valence-band top and 3.97 eV below the conduction-band bottom. It takes more than one electron at once (negative U), and there the charge 0 lies 0.59 eV higher. (−1/−3) lies 4.26 eV above the valence-band top and 0.97 eV below the conduction-band bottom. It takes more than one electron at once (negative U), and there the charge −2 lies 0.12 eV higher.", "Counting from the valence-band top, the study from r²SCAN's energies, in HSE06's gap of 5.28 eV on r²SCAN's structure, has (+3/+1) at 0.55 eV; (+1/−1) at 1.14 eV; (−1/−3) at 4.29 eV.", "At a charge of −1, it has 4 O at 2.19 to 2.45 Å, where La had 7 O at 2.36 to 2.73 Å (of which 3 O are now 3.18 Å away), and lies 0.3 Å off the site. At a charge of +1, it has 5 O at 2.15 to 2.65 Å, where La had 7 O at 2.36 to 2.73 Å (of which 2 O are now 3.09 to 3.40 Å away), and lies 0.5 Å off the site, and one O atom has moved 1.9 Å off its site, and two O have formed a bond of 1.47 Å. At a charge of −3, it has 6 O at 2.65 to 2.99 Å, where La had 7 O at 2.36 to 2.73 Å (of which 1 O is now 3.54 Å away), and lies 0.3 Å off the site, and one O atom has moved 0.8 Å away from the defect's site. At a charge of +3, with two unpaired electrons and 63% of the atoms' spin on two O, it has 5 O at 2.11 to 2.33 Å, where La had 7 O at 2.36 to 2.73 Å (of which 2 O are now 3.17 to 3.35 Å away), and lies 0.6 Å off the site, and one O atom has moved 1.9 Å off its site, and two O have formed a bond of 1.46 Å.", "The defect's own relaxation in HSE06 gained 0.25 eV at +3, 0.29 eV at +2, 0.04 eV at +1, 0.02 eV at 0, 0.02 eV at −1, 0.03 eV at −2 and 0.03 eV at −3.", "Much of the conduction-band bottom lies on La, whose 4f levels r²SCAN misplaces, so the defect's levels are less sure than usual. The search stops at a charge of +3, though the defect may have more electrons to lose. So a level may be missing where the Fermi level is low.", "HSE06 often makes so wide a gap too narrow, by a few tenths of an eV or, in the widest, by over 2 eV, so levels may lie further from one edge or both than is given, and one just inside the true gap may be missed.", "The search can miss holes that are trapped on separate anions, and the hybrid was given a further start for them only where its notes say so, on one choice of atoms. So a state with several holes may lie lower than any here, by some tenths of an eV or more, which would move or add levels on the valence band's side."], "on DD-RSH-CAM": ["Our DFT code then relaxed the perfect cell and ten of the defect's structures in DD-RSH-CAM, on the same lattice. The perfect cell's atoms moved by up to 0.01 Å, which gained 0.03 eV, and the defect's structures were given the same moves beforehand. The valence-band top and the gap of 6.23 eV are DD-RSH-CAM's by our DFT code for the crystal's own cell, whose atoms were relaxed likewise, but on a k-mesh and with its symmetry kept. That narrowed the gap by 0.07 eV. DD-RSH-CAM's share of exact exchange falls from 100% at short range to 22% at long range, which is the inverse of the crystal's electronic permittivity, and is half way between at 0.3 Å.", "At each structure's end our DFT code searched for a lower electronic state, with the net spin free. The atoms were held in that search, so it can miss a state that is lower only once they have moved. For the states that count it found none more than 0.03 eV lower.", "At a charge of +3 the defect was also relaxed from the structure and spin that it has in HSE06, which gave no clearly lower state that it holds tightly.", "With r²SCAN, VASP also relaxed the states that are stable or nearly so in a larger supercell, of 120 atoms whose images lie 13.6 Å apart, and corrected them likewise. That changed their energies by −0.03 eV at +3, −0.13 eV at +2, +0.03 eV at +1, +0.02 eV at 0, +0.03 eV at −1, +0.05 eV at −2 and +0.03 eV at −3. DD-RSH-CAM wasn't run in that cell, and its energies at those charges are given the same changes. Any other charge takes the change of the nearest one that was repeated without a trapped carrier. Where its own hole is spread and not trapped, that state takes the change of the one without it.", "As the Fermi level rises through the gap, the defect's charge goes from +3 to +1, then −1, then −3. (+3/+1) lies 1.33 eV above the valence-band top and 4.90 eV below the conduction-band bottom. It takes more than one electron at once (negative U), and there the charge +2 lies 0.50 eV higher. (+1/−1) lies 2.05 eV above the valence-band top and 4.19 eV below the conduction-band bottom. It takes more than one electron at once (negative U), and there the charge 0 lies 0.38 eV higher. (−1/−3) lies 4.97 eV above the valence-band top and 1.26 eV below the conduction-band bottom. It takes more than one electron at once (negative U), and there the charge −2 lies 0.11 eV higher.", "Counting from the valence-band top, the study from r²SCAN's energies, in HSE06's gap of 5.3 eV, has (+3/+1) at 0.55 eV; (+1/−1) at 1.14 eV; (−1/−3) at 4.29 eV. That puts (+3/+1) 4.74 eV, (+1/−1) 4.15 eV and (−1/−3) 1.00 eV below HSE06's conduction-band bottom.", "At a charge of −1, it has 4 O at 2.19 to 2.44 Å, where La had 7 O at 2.36 to 2.73 Å (of which 3 O are now 3.18 Å away), and lies 0.3 Å off the site. At a charge of +1, it has 5 O at 2.15 to 2.66 Å, where La had 7 O at 2.36 to 2.73 Å (of which 2 O are now 3.09 to 3.41 Å away), and lies 0.5 Å off the site, and one O atom has moved 1.9 Å off its site, and two O have formed a bond of 1.45 Å. At a charge of −3, it has 6 O at 2.66 to 3.01 Å, where La had 7 O at 2.36 to 2.73 Å (of which 1 O is now 3.52 Å away), and lies 0.3 Å off the site, and one O atom has moved 0.8 Å away from the defect's site. At a charge of +3, with two unpaired electrons and 87% of the atoms' spin on two O, it has 5 O at 2.12 to 2.81 Å, where La had 7 O at 2.36 to 2.73 Å (of which 2 O are now 3.11 to 3.23 Å away), and lies 0.4 Å off the site, and one O atom has moved 1.9 Å off its site, and two O have formed a bond of 1.44 Å.", "The defect's own relaxation in DD-RSH-CAM gained 0.81 eV at +3, 0.47 eV at +2, 0.08 eV at +1, 0.05 eV at 0, 0.03 eV at −1, 0.04 eV at −2 and 0.05 eV at −3.", "The following capture's numbers are only for information, and aren't settled, since one of its two states isn't counted as stable. At a charge of 0 the defect can capture an electron from the conduction-band bottom, which frees 4.56 eV. The atoms then move, by 3.8 amu^½ Å in mass-weighted distance, and give 1.15 eV to phonons, so the emission peaks at 3.41 eV. Of that relaxation, 0.34 eV is the correction for the cell's size, mostly for the ions' polarisation beyond it. The motion and its forces are only those within the cell. By the forces that set off that motion, the phonons' mean energy is 41 meV, and so the Huang–Rhys factor is 28. That makes the band 0.51 eV wide at half its height in the cold, and 0.63 eV at 300 K. The two states' parabolas cross 2.5 eV up, which is the classical barrier to capture without light. Any error in DD-RSH-CAM's gap passes into these energies. This capture is at the level (0/−1), 1.67 eV above the valence-band top and 4.56 eV below the conduction-band bottom. That isn't among the levels above, since the state at a charge of 0 misses being stable by 0.38 eV where it comes nearest. In that state, with one unpaired electron and 88% of the atoms' spin on one O, it has 4 O at 2.17 to 2.35 Å, where La had 7 O at 2.36 to 2.73 Å (of which 3 O are now 3.15 to 3.25 Å away), and lies 0.4 Å off the site.", "Much of the conduction-band bottom lies on La, whose 4f levels r²SCAN misplaces, so the defect's levels are less sure than usual. The search stops at a charge of +3, though the defect may have more electrons to lose. So a level may be missing where the Fermi level is low.", "In the study in r²SCAN, the last hole at a charge of +3 is bound hardly more deeply, if at all, than one that traps itself in the perfect crystal, which gains 0.55 eV with its self-interaction avoided. So it may belong or pass to the host, and that charge may not be stable. In our tests on oxides of Zn, Cd or main-group metals, DD-RSH-CAM's gap was usually wider than the measured one, in nine of them by 0.7 eV on average. So this gap may be too wide, and levels may lie nearer one edge or both than is given.", "The search can miss holes that are trapped on separate anions, and the hybrid was given a further start for them only where its notes say so, on one choice of atoms. So a state with several holes may lie lower than any here, by some tenths of an eV or more, which would move or add levels on the valence band's side."]}, "run_times": ["HSE06 single point, with a search for lower states, in our DFT code (60 atoms): 315 s on 8 vCPUs (AMD EPYC).", "HSE06 relaxation, with a search for lower states, in our DFT code, 11 runs (60 atoms): 194 to 5,027 s each on 8 vCPUs (AMD EPYC, Intel Xeon).", "HSE06 band edges of the host in our DFT code (5 atoms): 12 s on 16 vCPUs (AMD EPYC).", "HSE06 relaxation of the host's own cell in our DFT code (5 atoms): 23 s on 8 vCPUs (AMD EPYC).", "HSE06 band edges of the host in our DFT code (5 atoms): 26 s on 8 vCPUs (AMD EPYC).", "DD-RSH-CAM single point, with a search for lower states, in our DFT code, 2 runs (60 atoms): 382 to 486 s each on 8 vCPUs (AMD EPYC, Intel Xeon).", "DD-RSH-CAM relaxation, with a search for lower states, in our DFT code, 12 runs (60 atoms): 399 to 5,040 s each on 8 vCPUs (AMD EPYC, Intel Xeon).", "DD-RSH-CAM band edges of the host in our DFT code (5 atoms): 14 s on 16 vCPUs (AMD EPYC).", "DD-RSH-CAM relaxation of the host's own cell in our DFT code (5 atoms): 40 s on 8 vCPUs (Intel Xeon).", "DD-RSH-CAM band edges of the host in our DFT code (5 atoms): 98 s on 8 vCPUs (Intel Xeon).", "HSE06 single point of a reference in our DFT code, 2 runs (2 to 4 atoms): 36 to 67 s each on 8 vCPUs (AMD EPYC).", "r²SCAN single point, with a search for lower states, in our DFT code, 5 runs (60 atoms): 42 to 186 s each on 8 vCPUs (AMD EPYC, Intel Xeon).", "r²SCAN single point of a reference in our DFT code, 2 runs (2 to 4 atoms): 3 to 5 s each on 8 vCPUs (AMD EPYC).", "G₀W₀ of the host in our DFT code (5 atoms): 14 s on 16 vCPUs (AMD EPYC).", "G₀W₀ of a doped supercell in our DFT code, 3 runs (60 atoms): 101 to 254 s each on 16 vCPUs (AMD EPYC)."]}